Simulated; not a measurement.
{"formula": "LaInTe2", "space_group": "Amm2", "property": "Seebeck coefficient against doping and temperature", "of": {"carriers": "electrons"}, "method": {"name": "Boltzmann equation at a constant relaxation time, on HSE06's bands with spin–orbit coupling, as our own script fitted them to its levels and r²SCAN's", "program": "The DFT code and BoltzTraP2 26.3.1", "known_error": "In our tests on 16 doped crystals with gaps under 1 eV in r²SCAN, it missed 66 measured coefficients by 20 μV/K in the median, and nine in ten by under 70."}, "notes": ["The undoped values hang on the gap, and the coefficient above all on the assumption that electrons and holes have the same relaxation time. At 300 K they hold only for a perfect crystal, since a real one's defects can outnumber so few carriers.", "Each mass is that of one parabolic band with as many electrons and the same conductivity or Seebeck coefficient. Those are of the electrons alone, and count the undoped crystal's own among them.", "While one sign of carrier conducts, the coefficient depends on how the relaxation time changes with energy, and not on its length. The second set of values has scattering in proportion to the density of states, which in doped crystals missed measurements by more, nearly always falling short, and sometimes had the wrong sign.", "Doping only moves the Fermi level in the static crystal's bands, which is crude at 10²¹ per cm³. Phonon drag and polarons are left out, and whether the crystal can be so doped or so heated isn't calculated."], "caution": "Some of these results are doubtful; see the notes after them.", "values": {"net_doping_per_cm3": [1e+18, 1e+19, 1e+20, 1e+21], "seebeck_coefficient_microvolt_per_K": {"300 K": [-426, -231, -78, -32], "600 K": [-376, -321, -149, -62], "900 K": [-127, -290, -206, -91]}, "seebeck_coefficient_with_scattering_by_density_of_states_microvolt_per_K": {"300 K": [-383, -191, -20, 4], "600 K": [-297, -257, -77, 1], "900 K": [-44, -199, -122, -9]}, "seebeck_coefficient_by_axis_microvolt_per_K": {"a": {"300 K": [-425, -230, -70, -25], "600 K": [-413, -311, -134, -48], "900 K": [-207, -305, -187, -73]}, "b": {"300 K": [-432, -239, -105, -42], "600 K": [-275, -351, -186, -82], "900 K": [4, -256, -248, -116]}, "c": {"300 K": [-410, -222, -119, -28], "600 K": [-287, -358, -200, -60], "900 K": [-12, -267, -249, -90]}}, "conductivity_over_relaxation_time_1e18_per_ohm_m_s": {"300 K": [0.2, 1.9, 16, 75], "600 K": [0.23, 1.6, 13, 73], "900 K": [1.0, 1.6, 11, 70]}, "conductivity_over_relaxation_time_by_axis_1e18_per_ohm_m_s": {"a": {"300 K": [0.47, 4.6, 36, 120], "600 K": [0.51, 3.6, 29, 120], "900 K": [1.9, 3.4, 23, 120]}, "b": {"300 K": [0.11, 1.0, 9.9, 88], "600 K": [0.17, 1.0, 9.8, 87], "900 K": [1.1, 1.4, 9.5, 85]}, "c": {"300 K": [0.013, 0.12, 1.1, 12], "600 K": [0.019, 0.12, 1.2, 11], "900 K": [0.12, 0.16, 1.2, 9.9]}}, "undoped_seebeck_coefficient_microvolt_per_K": {"300 K": -374, "600 K": -169, "900 K": -91}, "undoped_seebeck_coefficient_with_scattering_by_density_of_states_microvolt_per_K": {"300 K": -243, "600 K": -86, "900 K": -14}, "undoped_seebeck_coefficient_by_axis_microvolt_per_K": {"a": {"300 K": -546, "600 K": -283, "900 K": -179}, "b": {"300 K": 29, "600 K": 50, "900 K": 45}, "c": {"300 K": 25, "600 K": 33, "900 K": 29}}, "undoped_conductivity_over_relaxation_time_1e18_per_ohm_m_s": {"300 K": 0.0011, "600 K": 0.15, "900 K": 0.99}, "undoped_conductivity_over_relaxation_time_by_axis_1e18_per_ohm_m_s": {"a": {"300 K": 0.0022, "600 K": 0.3, "900 K": 1.8}, "b": {"300 K": 0.00085, "600 K": 0.14, "900 K": 1.1}, "c": {"300 K": 0.00011, "600 K": 0.016, "900 K": 0.12}}, "undoped_carriers_of_each_sign_per_cm3": {"300 K": 3800000000000000.0, "600 K": 6.1e+17, "900 K": 4.7e+18}, "fermi_level_above_the_conduction_band_bottom_eV": {"300 K": [-0.06, 0.0, 0.11, 0.37], "600 K": [-0.18, -0.07, 0.08, 0.35], "900 K": [-0.22, -0.15, 0.04, 0.33]}, "conductivity_mass_in_electron_masses": {"300 K": [0.14, 0.15, 0.18, 0.38], "600 K": [0.18, 0.18, 0.21, 0.39], "900 K": [0.22, 0.22, 0.25, 0.4]}, "seebeck_mass_in_electron_masses": {"300 K": [0.59, 0.58, 0.59, 1.1], "600 K": [0.61, 0.61, 0.65, 1.1], "900 K": [0.69, 0.69, 0.74, 1.1]}, "highest_power_factor_over_relaxation_time_1e10_W_per_m_K2_s": {"300 K": 12, "600 K": 30, "900 K": 58}, "doping_at_that_power_factor_per_cm3": {"300 K": 3e+19, "600 K": 1e+20, "900 K": 1e+21}, "seebeck_coefficient_at_that_power_factor_microvolt_per_K": {"300 K": -151, "600 K": -142, "900 K": -91}, "with_a_coefficient_of_at_least_100_microvolt_per_K": {"highest_power_factor_over_relaxation_time_1e10_W_per_m_K2_s": {"900 K": 57}, "doping_at_that_power_factor_per_cm3": {"900 K": 7e+20}, "seebeck_coefficient_at_that_power_factor_microvolt_per_K": {"900 K": -101}}, "gap_of_these_bands_eV": 0.41}, "structure": {"cell": {"a": 4.653, "b": 4.427, "c": 12.048}, "sites": [["La", "2a", 0, 0, 0], ["In", "2b", 0.5, 0, 0.1981], ["Te", "2a", 0, 0, 0.7104], ["Te", "2b", 0.5, 0, 0.4344]], "relaxed_in": "r²SCAN+rVV10", "starting_structure": "a calculated one from the Alexandria database"}, "ground_state": {"method": "r²SCAN+rVV10", "program": "dft", "energy_above_hull_meV_per_atom": 0, "magnetic_order": "none"}, "notes_on_the_results": {"notes": ["The bands are r²SCAN's, corrected by a fit to HSE06's own levels at 54 k-points. Near the edges the fit misses a point that is left out of it by about 7 meV, on average.", "The bands have a gap of 0.41 eV, against a gap of 0.29 eV in r²SCAN with spin–orbit coupling. HSE06 places f bands only roughly, so these results would be unreliable if the narrow f bands of La lay near a band edge, which this calculation doesn't tell.", "Within 0.3 eV of their bottom, the conduction bands have minima at the zone-boundary point k = (0, 0.5, 0.5) (2 valleys), at a point near k = (0, 0, 0.77) (2 valleys, 0.12 eV higher) and at a point near k = (0.5, 0, 0.5) (2 valleys, 0.14 eV higher). Here k is in the reciprocal axes of the conventional cell. Valleys with a barrier of under 15 meV between them count as one. Where two bands cross, the interpolation can make the crossing look like a valley.", "The sums count the calculated bands' states within 1.2 eV of the band edges, with BoltzTraP2's limit on the Fermi function's argument (fd._FD_XMAX) set to 60. For the second set, our script finds the mean squared velocity at each energy in bins of 0.005 meV, on up to eight randomly shifted k-meshes.", "BoltzTraP2 interpolated the bands from 762 k-points that symmetry leaves distinct, and misses further points near the edges by about 1 meV. As a check, the sums were repeated with those further points in the interpolation, with other random shifts. That changes the given tables of Seebeck coefficients and conductivities by 2% or less, with a coefficient's size taken as at least 86 μV/K and at most 500.", "The undoped crystal's own electrons and holes change the coefficient by 10 μV/K or more up to 10¹⁸ per cm³ at 600 K and up to 10¹⁹ at 900 K, and the second set's often at heavier doping and lower temperature too. Those values hang on the gap, and on giving electrons and holes the same relaxation time.", "The values without an axis are for grains of all orientations side by side. It can conduct under 5% as well along c as it does at best, so the coefficient there is of little use, and a few carriers of the other sign can set it.", "The highest power factor is sought among the dopings of 10¹⁷ to 10²¹ per cm³ that give the coefficient the carriers' own sign, and leave the Fermi level within 0.5 eV of the gap. At 900 K it is still rising at one of those limits. At 900 K its coefficient is under 100 μV/K in size, so the carriers' own conduction of heat would leave a poor thermoelectric.", "The remaining notes are on the crystal's structure and ground state.", "In r²SCAN+rVV10, a gap as narrow as this crystal's is often half the real one, or less."]}, "run_times": {"this_property": ["r²SCAN single point, 2 runs (4 atoms): 7 s (72 k-points) and 12 s (324 k-points) on 4 vCPUs (AMD EPYC).", "r²SCAN single point with band energies, 4 runs (4 atoms, 200 k-points): from 8 s (bands at 7 k-points) to 20 s (bands at 192 k-points) on 4 vCPUs (AMD EPYC), summing to 48 s.", "r²SCAN+SOC single point with band energies, 6 runs (4 atoms, 160 k-points): from 11 s (bands at 70 k-points) to 21 s (bands at 128 k-points) on 16 vCPUs (AMD EPYC), summing to 1.7 min.", "r²SCAN+SOC single point with band energies, 4 runs (4 atoms, 160 k-points): from 21 s (bands at 12 k-points) to 50 s (bands at 35 k-points) on 4 vCPUs, summing to 2.3 min.", "Gaussian-process model of a hybrid's correction to the bands, 3 runs: 3 to 4 s each on 4 vCPUs (Intel Xeon), summing to 10 s.", "HSE06+SOC single point with band energies, 2 runs (4 atoms, 75 k-points, light settings): 40 s (bands at 16 k-points) and 69 s (bands at 20 k-points) on 16 vCPUs (AMD EPYC).", "BoltzTraP2, band interpolation and Boltzmann transport, 2 runs (4 atoms, 6 bands): 53 s (762 irreducible k-points) and 64 s (794 irreducible k-points) on 4 vCPUs (AMD EPYC).", "BoltzTraP2, band interpolation and search for valleys (4 atoms, 6 bands, 762 irreducible k-points): 32 s on 4 vCPUs (Intel Xeon).", "Together these used 81 vCPU-minutes."]}}